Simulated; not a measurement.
{"formula": "Sr2YScSe4", "space_group": "P2/m", "property": "orbital make-up of the electronic states", "method": {"name": "r²SCAN+rVV10, with Löwdin's projections of the states", "program": "our DFT code", "known_error": "In our tests on 61 crystals, our DFT code and VASP agreed within 0.05 eV on a centre and 1 point on a share nine times in ten, but another choice of orbitals often changes a share by 10 to 60% of itself, and typically moves a centre by 0.1 eV, or by 0.3 for an early metal's d and 0.7 for a metal's p."}, "notes": ["Our DFT code projects the states on free atoms' orbitals, made orthogonal by Löwdin's method, and our own script averages over energy, so counts and shares are approximate.", "A shell's centre is the mean energy of the middle 80% of its filled states, over all its element's atoms, and its marks are the means around their 10% and 90% points. Its count includes its share of the bonds, so a formally empty shell has one too.", "Energies are from the Fermi level, and states are counted down to −17 eV. A shell may have gaps between its marks, so its centre is a mean and needn't be a level. Weight in a distant band can pull a mark far out, and the centre too.", "Densities of states are of both spins, and are converged to about 5%, except beside narrow peaks and in dips. Those at the Fermi level are averaged over about 0.1 eV, so beside a steep edge they take in its tail.", "The rest of the states lies in shells that aren't named, such as most elements' outer s, or in no orbital, as between the atoms. Most metals' empty p shells aren't projected on, so their neighbours' counts and shares take in part of that weight.", "The empty d shell of Sr is projected on for the shares, and not for the counts.", "The d shells of Sr, Y and Sc are wide enough to take in part of the neighbours' states, so their weight in the filled states and at the Fermi level can be too high.", "These states are calculated without spin–orbit coupling, which would split Se 4p."], "structure": {"cell": {"a": 7.147, "b": 4.125, "c": 7.319, "beta": 109.04}, "sites": [["Sr", "1a", 0, 0, 0], ["Sr", "1e", 0.5, 0.5, 0], ["Y", "1f", 0, 0.5, 0.5], ["Sc", "1g", 0.5, 0, 0.5], ["Se", "2m", 0.2491, 0, 0.7271], ["Se", "2n", 0.266, 0.5, 0.2776]], "relaxed_in": "r²SCAN+rVV10", "starting_structure": "a calculated one from the Alexandria database"}, "values": {"filled_shells": {"Y 4d": {"electrons_per_atom": 2.1, "centre_eV": null, "lower_mark_eV": null, "upper_mark_eV": -0.2}, "Sc 3d": {"electrons_per_atom": 1.9, "centre_eV": -2.96, "lower_mark_eV": null, "upper_mark_eV": -0.1}, "Se 4p": {"electrons_per_atom": 5.0, "centre_eV": -4.67, "lower_mark_eV": -5.8, "upper_mark_eV": -3.8}}, "states_at_the_fermi_level_per_eV_per_atom": 0.44, "mean_states_per_eV_per_atom_in_ranges_from_the_fermi_level": {"−1.5 to 0 eV": 0.17, "−0.3 to 0 eV": 0.4, "0 to 0.3 eV": 0.48, "0 to 1.5 eV": 0.73}, "shares_at_the_fermi_level_percent": {"Sc 3d": 44, "Y 4d": 24, "Sr 4d": 19, "Se 4p": 7, "the rest": 6}, "states_at_the_fermi_level_per_eV_per_atom_of_its_element": {"Sr 4d": 0.34, "Y 4d": 0.85, "Sc 3d": 1.55, "Se 4p": 0.058}}, "ground_state": {"method": "r²SCAN+rVV10", "program": "our DFT code", "energy_above_hull_meV_per_atom": 57, "magnetic_order": "none"}, "notes_on_the_results": {"notes": ["Part of Y 4d lies far down, among the s bands, which pull its lower mark down to −11.5 eV, and can pull its centre too, which comes out at −4.13 eV, so neither is given as a value.", "Part of Sc 3d lies far down, among the s bands, which pull its lower mark down to −8.1 eV, so that isn't given as a value.", "Within 1.5 eV of the Fermi level the density of states, per eV and atom and averaged over about 0.1 eV, is highest (1.39) at the upper end of that range. Unaveraged, it is under 0.002, as in a gap or a very light band, from about −3.01 to −1.21 eV."]}, "run_times": {"this_property": ["Our DFT code, r²SCAN+rVV10 single point with density of states, 2 runs (8 atoms, 270 k-points, 1,600-point k-mesh for the density of states): 37 to 39 s each on 16 vCPUs (AMD EPYC).", "Of these, the runs added for the analysis of the shells (methods run: r²SCAN+rVV10) used 9.9 vCPU-minutes.", "Of these, the runs added for the analysis of the Fermi level (methods run: r²SCAN+rVV10) used 10 vCPU-minutes.", "A calculation may also rest on runs that weren't added for it."]}}